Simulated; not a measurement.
{"formula": "K5Mo4O14F", "space_group": "C2/c", "property": "electric field gradients and quadrupole couplings", "method": {"name": "r²SCAN", "program": "dft", "known_error": "In our tests on 74 crystals, 83 quadrupole couplings of various elements lay typically 10% from the measured ones, and within 25% four times in five, though small ones can be far off."}, "notes": ["The gradients are for atoms at rest. Vzz is the tensor's principal value of largest size. A coupling is the size of eQVzz/h, for the isotope's tabulated quadrupole moment Q (Stone, IAEA, INDC(NDS)-0833, 2021). A site's number counts its element's sites in the structure's order.", "The remaining notes are on the crystal's structure and ground state.", "In a wide-gap oxide of Ti, V, Nb, Ta, Mo or W, the gap in r²SCAN is typically 0 to 15% below the measured edge of absorption, by our tests."], "caution": "Some of these results are doubtful; see the notes after them.", "values": {"sites": {"K1": {"Vzz_1e21_V_per_m2": -1.43, "asymmetry": 0.43, "Vzz_axis": "towards a neighbouring O", "isotope": "39K", "quadrupole_coupling_size_MHz": 2.08, "highest_NQR_line_MHz": 1.07}, "K2": {"Vzz_1e21_V_per_m2": 0.74, "asymmetry": 0.85, "Vzz_axis": "at 40° to its shortest bond (to F)", "isotope": "39K", "quadrupole_coupling_size_MHz": 1.07, "highest_NQR_line_MHz": 0.598}, "K3": {"Vzz_1e21_V_per_m2": -1.41, "asymmetry": 0.44, "Vzz_axis": "at 14° to its shortest bond (to O)", "isotope": "39K", "quadrupole_coupling_size_MHz": 2.05, "highest_NQR_line_MHz": 1.06}, "Mo1": {"Vzz_1e21_V_per_m2": 8.68, "asymmetry": 0.68, "isotope": "95Mo", "quadrupole_coupling_size_MHz": 4.62, "highest_NQR_line_MHz": 1.29}, "Mo2": {"Vzz_1e21_V_per_m2": -3.21, "asymmetry": 0.38, "isotope": "95Mo", "quadrupole_coupling_size_MHz": 1.71, "highest_NQR_line_MHz": 0.499}, "O1": {"Vzz_1e21_V_per_m2": 2.13, "asymmetry": 0.16, "isotope": "17O", "quadrupole_coupling_size_MHz": 1.32, "highest_NQR_line_MHz": 0.394}, "O2": {"Vzz_1e21_V_per_m2": -4.15, "asymmetry": 0.97, "isotope": "17O", "quadrupole_coupling_size_MHz": 2.57, "highest_NQR_line_MHz": 0.682}, "O3": {"Vzz_1e21_V_per_m2": 2.11, "asymmetry": 0.92, "isotope": "17O", "quadrupole_coupling_size_MHz": 1.3, "highest_NQR_line_MHz": 0.35}, "O4": {"Vzz_1e21_V_per_m2": 2.33, "asymmetry": 0.22, "isotope": "17O", "quadrupole_coupling_size_MHz": 1.44, "highest_NQR_line_MHz": 0.429}, "O5": {"Vzz_1e21_V_per_m2": -2.11, "asymmetry": 0.8, "isotope": "17O", "quadrupole_coupling_size_MHz": 1.3, "highest_NQR_line_MHz": 0.357}, "O6": {"Vzz_1e21_V_per_m2": -2.19, "asymmetry": 0.85, "isotope": "17O", "quadrupole_coupling_size_MHz": 1.36, "highest_NQR_line_MHz": 0.368}, "O7": {"Vzz_1e21_V_per_m2": 2.08, "asymmetry": 0.99, "isotope": "17O", "quadrupole_coupling_size_MHz": 1.28, "highest_NQR_line_MHz": 0.34}, "F": {"Vzz_1e21_V_per_m2": -6.69, "asymmetry": 0.35}}}, "structure": {"cell": {"a": 17.863, "b": 10.612, "c": 8.487, "beta": 97.93}, "sites": [["K", "4e", 0, 0.0645, 0.25], ["K", "8f", 0.1128, 0.4343, 0.2739], ["K", "8f", 0.2193, 0.1213, 0.1398], ["Mo", "8f", 0.0505, 0.2483, 0.928], ["Mo", "8f", 0.1474, 0.2152, 0.591], ["O", "8f", -0.0015, 0.3176, 0.4308], ["O", "8f", 0.0605, 0.1823, 0.6883], ["O", "8f", 0.0746, 0.0996, 0.0043], ["O", "8f", 0.1373, 0.3278, 0.9456], ["O", "8f", 0.1387, 0.1659, 0.3936], ["O", "8f", 0.168, 0.3757, 0.5966], ["O", "8f", 0.2233, 0.1373, 0.7014], ["F", "4e", 0, 0.6115, 0.25]], "relaxed_in": "r²SCAN", "starting_structure": "a measured one from the Crystallography Open Database"}, "ground_state": {"method": "r²SCAN", "program": "dft", "energy_above_hull_meV_per_atom": 2, "magnetic_order": "none"}, "notes_on_the_results": {"notes": ["Where the asymmetry is near 1, Vzz's sign and axis say little.", "The remaining notes are on the crystal's structure and ground state.", "The crystal's relaxation moved far from the starting structure."]}, "run_times": {"this_property": ["r²SCAN single point with electric field gradients (48 atoms, 50 k-points): 39 s on 16 vCPUs (Intel Xeon)."]}}